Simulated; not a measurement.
{"formula": "LaPO4", "space_group": "P2_1/c", "property": "the electronic and static permittivities, Born charges and optical vibrations at Γ", "method": {"name": "the dielectric response, starting from the crystal as relaxed in r²SCAN", "program": "our DFT code", "run_in": "r²SCAN", "as_run": ["Our DFT code calculated the response to a field and the vibrations at Γ by perturbation theory in r²SCAN, for the relaxed crystal."], "by_quantity": ["birefringence: r²SCAN, of the electrons alone, at long wavelengths; in size", "refractive index: r²SCAN, of the electrons alone, at long wavelengths"], "in_general": "Perturbation theory gives the electronic permittivity and, except in most magnets, the Born charges. Where it can't take the ground state's functional, another stands in. Harmonic vibrations give the ions' part. Against measurements, r²SCAN's electronic permittivity was typically 5% off (HSE06's 2%), at worst 31% high or 66% low, and the top frequency 3%. Across 120 crystals, r²SCAN's static permittivity was typically 4% off below 20, and 21% above. Our DFT code gives the electrons' response and force constants. A repeat uses VASP. Our own scripts take slopes where runs give only forces or Berry phases, impose symmetry and sum rules, find the modes, and apply Gonze and Lee's formulas."}, "notes": ["Our DFT code calculated the response to a field and the vibrations at Γ by perturbation theory in r²SCAN, for the relaxed crystal."], "structure": {"cell": {"a": 6.511, "b": 7.098, "c": 8.299, "beta": 126.42}, "sites": [["La", "4e", 0.1818, 0.16, 0.2826], ["P", "4e", 0.3078, 0.6637, 0.1953], ["O", "4e", 0.1172, 0.6694, 0.6194], ["O", "4e", 0.1959, 0.5078, 0.2507], ["O", "4e", 0.3292, 0.6074, 0.0264], ["O", "4e", 0.4187, 0.215, 0.1291]], "relaxed_in": "r²SCAN", "starting_structure": "a measured one from the Crystallography Open Database"}, "values": {"electronic_permittivity": 3.34, "static_permittivity": 12.0, "refractive_index": 1.829, "birefringence": 0.059, "lowest_optical_vibration_at_Γ_in_cm⁻¹": 87, "highest_vibration_at_Γ_without_the_longitudinal_shift_in_cm⁻¹": 1085, "highest_vibration_at_Γ_with_the_longitudinal_shift_in_cm⁻¹": 1162}, "notes_on_the_results": {"notes": ["Electronic permittivity ε∞, with the ions held: 3.27 along b, and from 3.28 to 3.49 in the plane of a and c, with a mean of 3.34. Well below the gap and above the vibrations, the mean gives a refractive index of 1.829, and the birefringence is 0.059.", "Born charges in e, as means over directions: La +4.26, P +3.61 (principal values +3.31, +3.38 and +4.15), O1 −1.98 (principal values −2.61, −1.78 and −1.56), O2 −1.98 (principal values −2.92, −1.96 and −1.06), O3 −1.96 (principal values −2.76, −1.88 and −1.25), O4 −1.95 (principal values −2.81, −1.99 and −1.03).", "Static permittivity, with the ions free and the cell held: 11.3 along b, and from 11.8 to 13.0 in the plane of a and c, with a mean of 12.0. Of the 8.70 that the ions add to the mean, 1.91 comes from the vibration at 198 cm⁻¹ (kinetic energy 47% O and 45% La), 1.16 from that at 148 cm⁻¹ (73% O, 17% La and 10% P) and 1.10 from that at 172 cm⁻¹ (72% O and 19% La). The lowest vibration that adds 0.1 or more is at 90 cm⁻¹ (81% La and 15% O), and adds 0.18. The polar vibrations' mean frequency, weighted by what each adds and taken over inverse squares, is 177 cm⁻¹.", "Optical vibrations at Γ, without the longitudinal shift, run from 87 to 1085 cm⁻¹, and number 69. The lowest one's kinetic energy is 80% La and 15% O, and the highest one's 58% O and 42% P. With the field that a long polar wave brings, the highest frequency in any direction is 1162 cm⁻¹."]}, "run_times": {"this_calculation": ["Our DFT code, r²SCAN DFPT Γ-point phonons, permittivity and Born charges with their ground state (24 atoms, 36 k-points): 8.1 min on 16 vCPUs (Intel Xeon)."]}}